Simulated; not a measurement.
{"formula": "Mg2Zn3Ga", "space_group": "Cm", "property": "relaxed structure and formation energy", "method": {"name": "r²SCAN", "program": "dft", "known_error": "On alloys and other crystals with few anions or none in our tests, it missed measured formation enthalpies by 0.05 eV per atom and volumes by 1.5% on average. Its competing phases and elements may have used any of our builds. Put on one zero, their energies agreed within 0.13 meV per atom in nine of ten, but about one magnetic run in fifty ended in another state."}, "notes": ["A learned potential took the relaxation's first steps, and DFT finished it. No distortion of lower symmetry was looked for, except any that an order of spins or orbitals brings, so the crystal may be unstable against one.", "The hull is built from a list of measured and predicted phases of these elements, in the same method. Most of those were relaxed by a learned potential and then loosely by DFT, which in a few left the potential's cell as it was.", "The states at the Fermi level are averaged over about 0.1 eV.", "A label such as Mg1 counts that element's sites, in the structure's order.", "The formation energy is relative to hcp Mg, hcp Zn and α-Ga.", "Our list of phases has no other structure of this formula, so none was compared."], "structure": {"cell": {"a": 9.911, "b": 4.246, "c": 6.499, "beta": 131.28}, "sites": [["Mg", "2a", 0, 0, 0], ["Mg", "2a", 0.0879, 0, 0.59], ["Zn", "2a", 0.3794, 0, 0.1735], ["Zn", "2a", 0.3822, 0, 0.5882], ["Zn", "2a", 0.7085, 0, 0.003], ["Ga", "2a", 0.7077, 0, 0.4134]], "relaxed_in": "r²SCAN", "before_relaxation": {"source": "a calculated one from the Alexandria database", "space_group": "Cm", "cell": {"a": 10.005, "b": 4.304, "c": 6.603, "beta": 131.22}, "sites": [["Mg", "2a", 0, 0, 0], ["Mg", "2a", 0.0954, 0, 0.5983], ["Zn", "2a", 0.3831, 0, 0.1806], ["Zn", "2a", 0.3872, 0, 0.5926], ["Zn", "2a", 0.7124, 0, 0.0079], ["Ga", "2a", 0.7108, 0, 0.414]]}}, "values": {"formation_energy_eV_per_atom": -0.116, "energy_above_hull_meV_per_atom": 45, "cohesive_energy_eV_per_atom": 1.9, "band_gap_eV": 0.0, "states_at_fermi_level_per_eV_per_atom": 0.26, "unenhanced_sommerfeld_coefficient_mJ_per_K2_per_mol_of_atoms": 0.61, "density_g_per_cm3": 5.08, "volume_Å3_per_atom": 17.13, "magnetic_order": "none", "dimensions_of_bonding": 3, "is_polar": true, "nearest_neighbours_Å": {"Zn–Zn": 2.48, "Zn–Ga": 2.49, "Mg–Zn": 2.88, "Mg–Ga": 2.89}, "neighbours": {"Mg1": "3 Ga (1 at 2.89 and 2 at 2.94 Å), 9 Zn at 2.90 to 3.14 Å and 2 Mg at 3.30 and 3.32 Å", "Mg2": "9 Zn at 2.88 to 3.12 Å, 3 Ga (2 at 3.01 and 1 at 3.13 Å) and 2 Mg at 3.30 and 3.32 Å", "Zn1": "3 Zn (2 at 2.48 and 1 at 2.68 Å), 1 Ga at 2.51 Å and 6 Mg at 2.88 to 3.13 Å", "Zn2": "2 Ga at 2.49 Å, 2 Zn at 2.49 and 2.68 Å and 6 Mg at 2.92 to 3.14 Å", "Zn3": "3 Zn (2 at 2.48 and 1 at 2.49 Å), 1 Ga at 2.67 Å and 6 Mg at 2.90 to 3.12 Å", "Ga": "4 Zn (2 at 2.49, 1 at 2.51 and 1 at 2.67 Å) and 6 Mg at 2.89 to 3.13 Å"}, "lowest_mixture_of_other_formulas": [{"formula": "MgZn2", "space_group": "P6_3/mmc", "share_of_atoms": 0.75, "formation_energy_eV_per_atom": -0.165, "structure_is_from": "the Materials Project"}, {"formula": "MgGa2", "space_group": "P6_3/mmc", "share_of_atoms": 0.25, "formation_energy_eV_per_atom": -0.149, "structure_is_from": "the Materials Project"}], "energy_above_that_mixture_meV_per_atom": 45}, "notes_on_the_results": {"notes": ["The relaxed crystal is itself among the listed phases, one built by analogy with a form of Ca₂Zn₃Ga.", "No lower state came from starting with parallel spins."]}, "run_times": {"relaxation_and_ground_state": ["The learned potential PET-MAD, first guess at the structure, which DFT may not use (6 atoms): 12 s on 4 vCPUs (AMD EPYC).", "r²SCAN single point, 5 runs (6 atoms): from 10 s (360 k-points, light settings) to 28 s (900 k-points) on 4 vCPUs (AMD EPYC), summing to 89 s.", "r²SCAN relaxation, 2 runs (6 atoms): 14 s (360 k-points, 7 steps) and 20 s (900 k-points, 6 steps) on 16 vCPUs (AMD EPYC).", "r²SCAN single point with band energies (6 atoms, 486 k-points, bands at 596 k-points): 16 s on 16 vCPUs (AMD EPYC).", "Together these used 20 vCPU-minutes."]}}